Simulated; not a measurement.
{"formula": "Rb2LiCu3F12", "space_group": "R-3m", "property": "relaxed structure and formation energy", "method": {"name": "r²SCAN", "program": "dft", "known_error": "On oxides and halides in our tests, it missed measured formation enthalpies by 0.07 eV per atom and volumes by 1% on average. Its competing phases and elements may have used any of our builds. Put on one zero, their energies agreed within 0.13 meV per atom in nine of ten, but about one magnetic run in fifty ended in another state."}, "notes": ["A learned potential took the relaxation's first steps, and DFT finished it. No distortion of lower symmetry was looked for, except any that an order of spins or orbitals brings, so the crystal may be unstable against one.", "The hull is built from a list of measured and predicted phases of these elements, in the same method. Most of those were relaxed by a learned potential and then loosely by DFT, which in a few left the potential's cell as it was.", "In our tests the cohesive energies of 22 transition metals missed by 0.4 eV per atom on average, and a compound carries its elements' errors in proportion.", "A label such as F1 counts that element's sites, in the structure's order.", "The formation energy is relative to bcc Rb, bcc Li, fcc Cu and F₂ molecules.", "Our list of phases has no other structure of this formula, so none was compared.", "Its gap is called direct or indirect in the zone of the magnetic cell, which is twice as large as the crystal's primitive cell and folds its bands.", "r²SCAN can choose the wrong magnetic order, or give one to a crystal that really has none."], "caution": "Some of these results are doubtful; see the notes after them.", "values": {"formation_energy_eV_per_atom": -2.196, "energy_above_hull_meV_per_atom": 4, "cohesive_energy_eV_per_atom": 3.6, "band_gap_eV": 0.98, "gap_is_direct": false, "least_direct_gap_eV": 1.01, "density_g_per_cm3": 3.94, "volume_Å3_per_atom": 13.96, "magnetic_order": "antiferromagnetic", "kind_of_order_is_decided_in_this_method": true, "net_moment_μB_per_formula_unit": 0.0, "dimensions_of_bonding": 3, "is_polar": false, "nearest_neighbours_Å": {"Cu–F": 1.84, "Li–F": 2.01, "Rb–F": 2.92}, "neighbours": {"Rb": "6 F (3 at 2.92 and 3 at 3.16 Å) [12 more F at 3.53 to 3.61 Å]", "Li": "6 F at 2.01 Å [LiF₆ octahedron, angles 86 to 94°]", "Cu": "6 F (2 at 1.84 and 4 at 1.90 Å) [CuF₆ octahedron, angles 86 to 94°]", "F1": "2 Cu at 1.90 Å (139° apart) and 1 Rb at 3.16 Å", "F2": "1 Cu at 1.84 Å, 1 Li at 2.01 Å and 1 Rb at 2.92 Å"}, "shortest_distances_of_other_pairs_Å": {"Li–Cu": 3.53, "Cu–Cu": 3.55}, "lowest_mixture_of_other_formulas": [{"formula": "RbCuF4", "space_group": "P-62m", "share_of_atoms": 0.667, "formation_energy_eV_per_atom": -2.205, "structure_is_from": "our own calculations"}, {"formula": "LiCuF4", "space_group": "P2_1/c", "share_of_atoms": 0.333, "formation_energy_eV_per_atom": -2.191, "structure_is_from": "the Materials Project"}], "energy_above_that_mixture_meV_per_atom": 4}, "structure": {"cell": {"a": 7.1, "c": 17.269}, "sites": [["Rb", "6c", 0, 0, 0.3681], ["Li", "3a", 0, 0, 0], ["Cu", "9d", 0.5, 0, 0.5], ["F", "18h", 0.1304, 0.8696, 0.1862], ["F", "18h", 0.1384, 0.8616, 0.9381]], "relaxed_in": "r²SCAN", "before_relaxation": {"source": "a calculated one from the Alexandria database", "space_group": "R-3m", "cell": {"a": 7.373, "c": 16.86}, "sites": [["Rb", "6c", 0, 0, 0.3727], ["Li", "3a", 0, 0, 0], ["Cu", "9d", 0.5, 0, 0.5], ["F", "18h", 0.1283, 0.8717, 0.1836], ["F", "18h", 0.1413, 0.8587, 0.9403]]}}, "notes_on_the_results": {"notes": ["Through its 6 F, Li shares corners with 6 Cu. Through its 6 F, Cu shares corners with 2 Li and 4 Cu (Cu–F–Cu 139°). That count leaves out Rb.", "In rougher runs, whose k-points may differ, another magnetic order lies only 0.6 meV per Cu above the one that is given, and has a gap in r²SCAN that is about 0.4 eV narrower.", "A non-collinear magnetic order, of which none was calculated, is likely to be lower.", "In its magnetic order, a distortion shifts atoms by up to 0.05 Å, which is averaged out in the structure that is given.", "Without a U, the gap in r²SCAN of a compound with moments on an open d shell can be several times too narrow."]}, "run_times": {"relaxation_and_ground_state": ["The learned potential PET-MAD, first guess at the structure, which DFT may not use (18 atoms): 10 s on 4 vCPUs (Intel Xeon).", "r²SCAN single point, 3 runs (18 atoms): from 9 s (50 k-points, spin-polarised) to 19 s (4×4×4 k-mesh, spin-polarised, light settings) on 4 vCPUs, summing to 40 s.", "r²SCAN single point, 11 runs (spin-polarised): from 9 s (18 atoms, 4×4×4 k-mesh, light settings) to 45 s (36 atoms, 108 k-points) on 16 vCPUs (Intel Xeon), summing to 3.5 min.", "r²SCAN relaxation, 3 runs (spin-polarised): from 22 s (18 atoms, 4×4×4 k-mesh, 6 steps) to 49 s (36 atoms, 32 k-points, 5 steps) on 16 vCPUs (Intel Xeon), summing to 1.7 min.", "r²SCAN single point with band energies, 2 runs (36 atoms, 108 k-points, spin-polarised): 2.0 min (bands at 23 k-points) and 3.2 min (bands at 79 k-points) on 16 vCPUs (Intel Xeon).", "Together these used 2.8 vCPU-hours."]}}